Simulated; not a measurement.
{"formula": "Li6Np2O7", "space_group": "P-1", "property": "effective masses", "method": {"name": "r²SCAN without spin–orbit coupling or phonons, as the bare bands' conductivity masses, averaged over each edge's carriers at 300 K", "program": "The DFT code and BoltzTraP2 26.3.1"}, "notes": ["A carrier's mass is the harmonic mean over directions.", "The distance to the next band is the least at one k-point, among the states within 0.1 eV of the edge.", "The moments are held in their order, which a real crystal may have lost at 300 K. Another order, even of nearly the same energy, can halve or double a heavy mass.", "Values are capped at 50 mₑ. A heavier mass is only rough, and the interpolation's noise can make it far too light.", "In reality an actinide's 5f bands are much changed by spin–orbit coupling and by correlation, which are left out, so the figures for any edge that is made of them are only a rough guide.", "The remaining notes are on the crystal's structure and ground state.", "A partly filled 5f shell has several states in r²SCAN, and a calculation can end in one that is up to 0.1 eV per atom above the lowest, with another gap and another ranking of the magnetic orders.", "The ground state's moments on neptunium are the spins alone, without the orbital moments that spin–orbit coupling brings. The real moments on neptunium, and their order, may be quite different, or they may vanish.", "r²SCAN puts the filled 5f levels of neptunium too high and the empty ones too low, so the real gap may be much wider than r²SCAN's, as it was by 1.5 to 2 eV in our tests of three dioxides.", "With spin–orbit coupling a gap in r²SCAN is usually too narrow, so it needn't be nearer the real one than the gap without.", "r²SCAN can choose the wrong magnetic order, or give one to a crystal that really has none."], "caution": "Some of these results are doubtful; see the notes after them.", "structure": {"cell": {"a": 5.969, "b": 5.638, "c": 5.961, "alpha": 67.38, "beta": 86.8, "gamma": 85.64}, "sites": [["Li", "2i", 0.1288, 0.4211, 0.6611], ["Li", "2i", 0.1692, 0.2021, 0.1676], ["Li", "2i", 0.535, 0.7692, 0.5689], ["Np", "2i", 0.3302, 0.7443, 0.0571], ["O", "1a", 0, 0, 0], ["O", "2i", 0.1752, 0.429, 0.3395], ["O", "2i", 0.3475, 0.5063, 0.8275], ["O", "2i", 0.4496, -0.0085, 0.2489]], "relaxed_in": "r²SCAN", "starting_structure": "a calculated one from the Open Quantum Materials Database"}, "values": {"electron_mass_mₑ": 15, "electron_masses_by_direction_mₑ": {"along b": 5.0, "at 13° from [10−1]": "over 50", "at 19° from [101]": "over 50"}, "electron_density_of_states_mass_mₑ": 13, "effective_density_of_conduction_states_at_300_K_per_cm3": 1.2e+21, "distance_to_the_next_conduction_band_of_its_spin_eV": 0.09, "hole_mass_mₑ": 32, "hole_masses_by_direction_mₑ": {"along b": 12, "at 12° from [10−1]": "over 50", "at 19° from [101]": "over 50"}, "hole_density_of_states_mass_mₑ": 19, "effective_density_of_valence_states_at_300_K_per_cm3": 2.1e+21, "distance_to_the_next_valence_band_of_its_spin_eV": 0.0}, "ground_state": {"method": "r²SCAN", "program": "dft", "energy_above_hull_meV_per_atom": 32, "magnetic_order": "antiferromagnetic"}, "notes_on_the_results": {"notes": ["Electrons: 5.02 mₑ along b, 160 at 13° from [10−1] and 760 at 19° from [101], with a harmonic mean of 14.5. Their density-of-states mass, with all bands and valleys, is 13.2 mₑ. At the edge's own wavevector, the next band of its spin lies 0.18 eV higher. Among the states within 0.1 eV of the edge, that vertical distance falls to about 0.09 eV.", "Holes: 12.3 mₑ along b, 78 at 12° from [10−1] and 5900 at 19° from [101], with a harmonic mean of 31.9. Their density-of-states mass, with all bands and valleys, is 19.1 mₑ. At the edge's own wavevector, the next band of its spin lies 0.04 eV lower. Among the states within 0.1 eV of the edge, that vertical distance falls to zero.", "The gap of these bands, 1.34 eV, is well under HSE06's, 3.42, so their edges may be other states than the real ones, or have other shapes.", "The magnetic cell is twice as large as the crystal's primitive cell. That folds the bands, so the next band can be the same one, brought from another wavevector.", "The remaining notes are on the crystal's structure and ground state.", "The crystal's relaxation moved far from the starting structure."], "on_the_method": {"known_error": "We have no test on magnets or on bands as narrow as its electrons' and holes', whose masses depend strongly on the functional, and whose real carriers often hop as small polarons."}}, "run_times": {"this_property": ["r²SCAN single point with band energies, 4 runs (30 atoms, 144 k-points, spin-polarised): from 15 min (bands at 320 k-points) to 19 min (bands at 310 k-points) on 16 vCPUs (Intel Xeon), summing to 66 min.", "BoltzTraP2, band interpolation and Boltzmann transport (30 atoms, 22 bands, 355 irreducible k-points): 5 s on 4 vCPUs (AMD EPYC).", "Together these used 18 vCPU-hours."]}}